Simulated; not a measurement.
{"material": "amorphous NbTaO₅ on 4H-SiC", "family": "amorphous insulators on GaN and silicon carbide", "design": {"channel": "4H-SiC", "host": "Nb", "guest": "Ta", "share": 0.5, "nitrogen": 0}, "what": "one periodic stack of amorphous NbTaO₅ and 4H-SiC(0001), with two interfaces", "formula": "Nb13Ta13C120H24O77Si120", "method": "Quenched from the melt with the learned potential PET-MAD, and partly relaxed in r²SCAN with the channel's inner planes held. The barriers use this stack's line-up, HSE06 edges for the channel, and dielectric-dependent PBE0 edges for the vibrating glass. The channel is two mirrored halves, whose backs are capped with hydrogen and face each other across a gap.", "check_against_measurements": {"summary": "Barriers for holes were compared with 18 photoemission values from three groups, mostly of simple oxides on GaN. A change of insulator within one group's values was 0.63 eV off, against 1.03 eV for predicting no change, but among the metal oxides alone it was hardly better than predicting no change. Barriers for electrons failed the same check (1.6 eV off, no better than no change), and oxynitrides, the interface's own dipole and the other properties are unchecked.", "properties": {"barrier for holes": {"bar": "missed, with an error in a change of 0.63 eV, where 0.5 was allowed and predicting no change gives 1.03", "least_change_taken_as_resolved": "0.65 eV"}}, "failed": {"barrier for electrons": "an error in a change of 1.63 eV, against a bar of 0.50 and 1.60 for predicting no change"}}, "known_limit": "Against 12 measured cases on GaN and SiC, ten of this method's conduction edges were within about 0.8 eV, as often high as low. MgO's was about 3 eV too low, and that of an oxide of Al and Ti 1.5 eV too high. So a change in the barrier for electrons between insulators was no better than predicting none.", "caveats": ["By our own rule, a cell is partly crystallised if its cations' strongest Bragg peak is over half a perfect crystal's. Glassy ones have 0.15 to 0.4 of it, and some lie between.", "The hybrid's gaps of these glasses can miss those of real films by about 2 eV either way. Silica's is 9.9 eV against a measured 8.9 (Afanas'ev and Stesmans, 2000), and MgO's barriers on GaN are 2.3 eV for holes and 0.1 for electrons, against a measured 1.2 and 2.8 (Supardan and colleagues, 2019)."], "quench_ps": 13.8, "partly_crystallised": false, "strongest_bragg_peak_of_the_cations": 0.261, "barriers_ev": {"electrons": -0.081, "holes": 2.034}, "r2scan_gap_at_one_k_point_ev": 2.314, "largest_force_left_ev_angstrom": 0.046, "structure_from_learned_potential": {"lattice_angstrom": [[9.228, 5.328, 0.0], [-9.228, 5.328, 0.0], [0.0, 0.0, 45.421]], "sites_fractional": [["Si", 0.999, 0.5016, 0.6027], ["Si", 0.1701, 0.8364, 0.6023], ["Si", 0.0041, 0.0071, 0.6037], ["Si", 0.1681, 0.3362, 0.6034], ["Si", 0.3333, 0.6654, 0.6039], ["Si", 0.3332, 0.1696, 0.6026], ["Si", 0.4999, 0.504, 0.6044], ["Si", 0.6728, 0.833, 0.6047], ["Si", 0.5019, 0.0044, 0.6022], ["Si", 0.6702, 0.3351, 0.6037], ["Si", 0.8347, 0.6677, 0.6032], ["Si", 0.8314, 0.1655, 0.6031], ["C", 0.1681, 0.668, 0.5896], ["C", 0.3354, 0.0034, 0.5885], ["C", 0.1687, 0.1708, 0.5888], ["C", 0.3337, 0.501, 0.5891], ["C", 0.503, 0.8348, 0.5913], ["C", 0.5024, 0.3365, 0.5908], ["C", 0.668, 0.6669, 0.5895], ["C", 0.8349, 0.001, 0.5898], ["C", 0.6679, 0.1688, 0.5888], ["C", 0.8333, 0.5016, 0.5889], ["C", 0.0016, 0.8367, 0.5903], ["C", 0.9997, 0.3336, 0.5901], ["Si", 0.167, 0.6667, 0.548], ["Si", 0.3337, 0.0007, 0.5475], ["Si", 0.167, 0.1675, 0.5477], ["Si", 0.3334, 0.5, 0.548], ["Si", 0.5007, 0.8333, 0.5486], ["Si", 0.5006, 0.3342, 0.5485], ["Si", 0.6666, 0.6665, 0.5481], ["Si", 0.8334, 0.9999, 0.5482], ["Si", 0.6669, 0.1672, 0.5477], ["Si", 0.8329, 0.5001, 0.5478], ["Si", 0.0, 0.834, 0.5483], ["Si", 0.9999, 0.3332, 0.5482], ["C", 0.1667, 0.5, 0.5342], ["C", 0.3333, 0.8333, 0.5342], ["C", 0.1667, 1.0, 0.5342], ["C", 0.3333, 0.3333, 0.5342], ["C", 0.5, 0.6667, 0.5342], ["C", 0.5, 0.1667, 0.5342], ["C", 0.6667, 0.5, 0.5342], ["C", 0.8333, 0.8333, 0.5342], ["C", 0.6667, 1.0, 0.5342], ["C", 0.8333, 0.3333, 0.5342], ["C", 0.0, 0.6667, 0.5342], ["C", 0.0, 0.1667, 0.5342], ["Si", 0.1667, 0.5, 0.4925], ["Si", 0.3333, 0.8333, 0.4925], ["Si", 0.1667, 1.0, 0.4925], ["Si", 0.3333, 0.3333, 0.4925], ["Si", 0.5, 0.6667, 0.4925], ["Si", 0.5, 0.1667, 0.4925], ["Si", 0.6667, 0.5, 0.4925], ["Si", 0.8333, 0.8333, 0.4925], ["Si", 0.6667, 1.0, 0.4925], ["Si", 0.8333, 0.3333, 0.4925], ["Si", 0.0, 0.6667, 0.4925], ["Si", 0.0, 0.1667, 0.4925], ["C", 0.1667, 0.6667, 0.4786], ["C", 0.3333, 0.0, 0.4786], ["C", 0.1667, 0.1667, 0.4786], ["C", 0.3333, 0.5, 0.4786], ["C", 0.5, 0.8333, 0.4786], ["C", 0.5, 0.3333, 0.4786], ["C", 0.6667, 0.6667, 0.4786], ["C", 0.8333, 0.0, 0.4786], ["C", 0.6667, 0.1667, 0.4786], ["C", 0.8333, 0.5, 0.4786], ["C", 0.0, 0.8333, 0.4786], ["C", 0.0, 0.3333, 0.4786], ["Si", 0.1667, 0.6667, 0.437], ["Si", 0.3333, 0.0, 0.437], ["Si", 0.1667, 0.1667, 0.437], ["Si", 0.3333, 0.5, 0.437], ["Si", 0.5, 0.8333, 0.437], ["Si", 0.5, 0.3333, 0.437], ["Si", 0.6667, 0.6667, 0.437], ["Si", 0.8333, 0.0, 0.437], ["Si", 0.6667, 0.1667, 0.437], ["Si", 0.8333, 0.5, 0.437], ["Si", 0.0, 0.8333, 0.437], ["Si", 0.0, 0.3333, 0.437], ["C", 1.0, 0.5, 0.4233], ["C", 0.1667, 0.8333, 0.4233], ["C", 0.0, 0.0, 0.4233], ["C", 0.1667, 0.3333, 0.4233], ["C", 0.3333, 0.6667, 0.4233], ["C", 0.3333, 0.1667, 0.4233], ["C", 0.5, 0.5, 0.4233], ["C", 0.6667, 0.8333, 0.4233], ["C", 0.5, 1.0, 0.4233], ["C", 0.6667, 0.3333, 0.4233], ["C", 0.8333, 0.6667, 0.4233], ["C", 0.8333, 0.1667, 0.4233], ["Si", 1.0, 0.5, 0.3816], ["Si", 0.1667, 0.8333, 0.3816], ["Si", 0.0, 0.0, 0.3816], ["Si", 0.1667, 0.3333, 0.3816], ["Si", 0.3333, 0.6667, 0.3816], ["Si", 0.3333, 0.1667, 0.3816], ["Si", 0.5, 0.5, 0.3816], ["Si", 0.6667, 0.8333, 0.3816], ["Si", 0.5, 1.0, 0.3816], ["Si", 0.6667, 0.3333, 0.3816], ["Si", 0.8333, 0.6667, 0.3816], ["Si", 0.8333, 0.1667, 0.3816], ["C", 0.1667, 0.6667, 0.3677], ["C", 0.3333, 0.0, 0.3677], ["C", 0.1667, 0.1667, 0.3677], ["C", 0.3333, 0.5, 0.3677], ["C", 0.5, 0.8333, 0.3677], ["C", 0.5, 0.3333, 0.3677], ["C", 0.6667, 0.6667, 0.3677], ["C", 0.8333, 0.0, 0.3677], ["C", 0.6667, 0.1667, 0.3677], ["C", 0.8333, 0.5, 0.3677], ["C", 0.0, 0.8333, 0.3677], ["C", 0.0, 0.3333, 0.3677], ["H", 0.1667, 0.6667, 0.3442], ["H", 0.3333, 0.0, 0.3442], ["H", 0.1667, 0.1667, 0.3442], ["H", 0.3333, 0.5, 0.3442], ["H", 0.5, 0.8333, 0.3442], ["H", 0.5, 0.3333, 0.3442], ["H", 0.6667, 0.6667, 0.3442], ["H", 0.8333, 0.0, 0.3442], ["H", 0.6667, 0.1667, 0.3442], ["H", 0.8333, 0.5, 0.3442], ["H", 0.0, 0.8333, 0.3442], ["H", 0.0, 0.3333, 0.3442], ["Si", 0.9995, 0.499, 0.0007], ["Si", 0.1638, 0.8277, 0.9978], ["Si", 0.0026, 0.0026, 0.0001], ["Si", 0.1677, 0.3383, 0.0024], ["Si", 0.3359, 0.6668, 0.0007], ["Si", 0.3308, 0.1701, 0.9996], ["Si", 0.5028, 0.5034, 0.9999], ["Si", 0.6657, 0.8346, 0.9997], ["Si", 0.5015, 0.0039, 0.0003], ["Si", 0.6671, 0.3388, 0.999], ["Si", 0.8332, 0.6686, 0.0003], ["Si", 0.8401, 0.1736, 0.9994], ["C", 0.1677, 0.6665, 0.0135], ["C", 0.3306, 0.9997, 0.0121], ["C", 0.166, 0.1687, 0.0146], ["C", 0.3375, 0.5026, 0.0147], ["C", 0.5005, 0.8368, 0.014], ["C", 0.4996, 0.3347, 0.0134], ["C", 0.6676, 0.6696, 0.0143], ["C", 0.8343, 0.0022, 0.0126], ["C", 0.6694, 0.1712, 0.0125], ["C", 0.8337, 0.5017, 0.014], ["C", 0.002, 0.8348, 0.0131], ["C", 0.0005, 0.336, 0.0156], ["Si", 0.1668, 0.6668, 0.0552], ["Si", 0.3323, 0.9995, 0.0547], ["Si", 0.1665, 0.1668, 0.0557], ["Si", 0.3345, 0.5006, 0.0558], ["Si", 0.5001, 0.834, 0.0555], ["Si", 0.5, 0.3337, 0.0551], ["Si", 0.6668, 0.6671, 0.0555], ["Si", 0.8335, 0.0003, 0.0549], ["Si", 0.6674, 0.1679, 0.0549], ["Si", 0.8331, 0.5, 0.0553], ["Si", 0.0006, 0.8335, 0.055], ["Si", 0.9997, 0.3337, 0.0561], ["C", 0.1667, 0.5, 0.0692], ["C", 0.3333, 0.8333, 0.0692], ["C", 0.1667, 1.0, 0.0692], ["C", 0.3333, 0.3333, 0.0692], ["C", 0.5, 0.6667, 0.0692], ["C", 0.5, 0.1667, 0.0692], ["C", 0.6667, 0.5, 0.0692], ["C", 0.8333, 0.8333, 0.0692], ["C", 0.6667, 1.0, 0.0692], ["C", 0.8333, 0.3333, 0.0692], ["C", 0.0, 0.6667, 0.0692], ["C", 0.0, 0.1667, 0.0692], ["Si", 0.1667, 0.5, 0.1109], ["Si", 0.3333, 0.8333, 0.1109], ["Si", 0.1667, 1.0, 0.1109], ["Si", 0.3333, 0.3333, 0.1109], ["Si", 0.5, 0.6667, 0.1109], ["Si", 0.5, 0.1667, 0.1109], ["Si", 0.6667, 0.5, 0.1109], ["Si", 0.8333, 0.8333, 0.1109], ["Si", 0.6667, 1.0, 0.1109], ["Si", 0.8333, 0.3333, 0.1109], ["Si", 0.0, 0.6667, 0.1109], ["Si", 0.0, 0.1667, 0.1109], ["C", 0.1667, 0.6667, 0.1248], ["C", 0.3333, 0.0, 0.1248], ["C", 0.1667, 0.1667, 0.1248], ["C", 0.3333, 0.5, 0.1248], ["C", 0.5, 0.8333, 0.1248], ["C", 0.5, 0.3333, 0.1248], ["C", 0.6667, 0.6667, 0.1248], ["C", 0.8333, 0.0, 0.1248], ["C", 0.6667, 0.1667, 0.1248], ["C", 0.8333, 0.5, 0.1248], ["C", 0.0, 0.8333, 0.1248], ["C", 0.0, 0.3333, 0.1248], ["Si", 0.1667, 0.6667, 0.1663], ["Si", 0.3333, 0.0, 0.1663], ["Si", 0.1667, 0.1667, 0.1663], ["Si", 0.3333, 0.5, 0.1663], ["Si", 0.5, 0.8333, 0.1663], ["Si", 0.5, 0.3333, 0.1663], ["Si", 0.6667, 0.6667, 0.1663], ["Si", 0.8333, 0.0, 0.1663], ["Si", 0.6667, 0.1667, 0.1663], ["Si", 0.8333, 0.5, 0.1663], ["Si", 0.0, 0.8333, 0.1663], ["Si", 0.0, 0.3333, 0.1663], ["C", 1.0, 0.5, 0.18], ["C", 0.1667, 0.8333, 0.18], ["C", 0.0, 0.0, 0.18], ["C", 0.1667, 0.3333, 0.18], ["C", 0.3333, 0.6667, 0.18], ["C", 0.3333, 0.1667, 0.18], ["C", 0.5, 0.5, 0.18], ["C", 0.6667, 0.8333, 0.18], ["C", 0.5, 1.0, 0.18], ["C", 0.6667, 0.3333, 0.18], ["C", 0.8333, 0.6667, 0.18], ["C", 0.8333, 0.1667, 0.18], ["Si", 1.0, 0.5, 0.2217], ["Si", 0.1667, 0.8333, 0.2217], ["Si", 0.0, 0.0, 0.2217], ["Si", 0.1667, 0.3333, 0.2217], ["Si", 0.3333, 0.6667, 0.2217], ["Si", 0.3333, 0.1667, 0.2217], ["Si", 0.5, 0.5, 0.2217], ["Si", 0.6667, 0.8333, 0.2217], ["Si", 0.5, 1.0, 0.2217], ["Si", 0.6667, 0.3333, 0.2217], ["Si", 0.8333, 0.6667, 0.2217], ["Si", 0.8333, 0.1667, 0.2217], ["C", 0.1667, 0.6667, 0.2356], ["C", 0.3333, 0.0, 0.2356], ["C", 0.1667, 0.1667, 0.2356], ["C", 0.3333, 0.5, 0.2356], ["C", 0.5, 0.8333, 0.2356], ["C", 0.5, 0.3333, 0.2356], ["C", 0.6667, 0.6667, 0.2356], ["C", 0.8333, 0.0, 0.2356], ["C", 0.6667, 0.1667, 0.2356], ["C", 0.8333, 0.5, 0.2356], ["C", 0.0, 0.8333, 0.2356], ["C", 0.0, 0.3333, 0.2356], ["H", 0.1667, 0.6667, 0.2592], ["H", 0.3333, 0.0, 0.2592], ["H", 0.1667, 0.1667, 0.2592], ["H", 0.3333, 0.5, 0.2592], ["H", 0.5, 0.8333, 0.2592], ["H", 0.5, 0.3333, 0.2592], ["H", 0.6667, 0.6667, 0.2592], ["H", 0.8333, 0.0, 0.2592], ["H", 0.6667, 0.1667, 0.2592], ["H", 0.8333, 0.5, 0.2592], ["H", 0.0, 0.8333, 0.2592], ["H", 0.0, 0.3333, 0.2592], ["O", 0.7392, 0.3213, 0.776], ["O", 0.2392, 0.5758, 0.6971], ["O", 0.6598, 0.2165, 0.846], ["Ta", 0.3389, 0.1629, 0.7721], ["Ta", 0.6819, 0.1624, 0.6677], ["Ta", 0.8596, 0.5107, 0.6683], ["O", 0.1078, 0.8402, 0.7285], ["O", 0.339, 0.4555, 0.853], ["O", 0.9545, 0.2767, 0.8531], ["O", 0.1073, 0.5137, 0.9167], ["O", 0.1535, 0.7722, 0.898], ["O", 0.7954, 0.5661, 0.7425], ["O", 0.3774, 0.9871, 0.8583], ["O", 0.4643, 0.8283, 0.9149], ["O", 0.6863, 0.3325, 0.6399], ["O", 0.8386, 0.8874, 0.8176], ["Ta", 0.3552, 0.5341, 0.67], ["Nb", 0.4514, 0.1829, 0.8419], ["O", 1.0, 0.4929, 0.9646], ["O", 0.3499, 0.6629, 0.9649], ["O", 0.3814, 0.5323, 0.9098], ["Nb", 0.4652, 0.0005, 0.9239], ["O", 0.8274, 0.6605, 0.9647], ["Nb", 0.8805, 0.5169, 0.7681], ["O", 0.6445, 0.0164, 0.6953], ["Nb", 0.1757, 0.6874, 0.7183], ["O", 0.3213, 0.1611, 0.6389], ["O", 0.3146, 0.205, 0.8154], ["Nb", 0.7156, 0.7129, 0.6728], ["O", 0.6511, 0.6639, 0.919], ["Ta", 0.143, 0.1744, 0.6693], ["O", 0.4442, 0.3714, 0.7752], ["O", 0.8823, 0.2397, 0.9075], ["O", 0.1269, 0.2344, 0.9193], ["Ta", 0.4847, 0.9901, 0.7221], ["O", 0.1938, 0.1354, 0.7453], ["O", 0.614, 0.6933, 0.8639], ["O", 0.8651, 0.1779, 0.7957], ["O", 0.5604, 0.4012, 0.9041], ["Ta", 0.7673, 0.1663, 0.8724], ["O", 0.5022, 0.0256, 0.6386], ["O", 0.5, 0.1382, 0.687], ["Nb", 0.0212, 0.3343, 0.8146], ["O", 0.5051, 0.014, 0.9639], ["O", 0.4936, 0.5181, 0.6401], ["Nb", 0.0015, 0.8678, 0.8012], ["Nb", 0.0322, 0.9606, 0.7263], ["O", 0.5956, 0.94, 0.8108], ["O", 0.9399, 0.9166, 0.7624], ["Ta", 0.1595, 0.0927, 0.9341], ["O", 0.1955, 0.0383, 0.6869], ["O", 0.6947, 0.8244, 0.6401], ["O", 0.922, 0.6747, 0.796], ["O", 0.0184, 0.6384, 0.6899], ["Ta", 0.3241, 0.0032, 0.664], ["O", 0.9845, 0.5041, 0.6381], ["O", 0.1922, 0.8553, 0.638], ["O", 0.1738, 0.3379, 0.6398], ["O", 0.8587, 0.8365, 0.6976], ["O", 0.0183, 0.0085, 0.9638], ["O", 0.1892, 0.9652, 0.7873], ["O", 0.3138, 0.1729, 0.964], ["O", 0.0195, 0.035, 0.6391], ["Ta", 0.1919, 0.9512, 0.8752], ["Ta", 0.493, 0.5084, 0.8798], ["O", 0.5335, 0.3997, 0.8437], ["O", 0.5323, 0.6423, 0.8093], ["O", 0.0579, 0.9599, 0.9036], ["Nb", 0.056, 0.6492, 0.9294], ["O", 0.299, 0.1596, 0.8698], ["O", 0.2988, 0.35, 0.6863], ["O", 0.71, 0.5398, 0.6845], ["Nb", 0.404, 0.4368, 0.8128], ["Nb", 0.4966, 0.6889, 0.9364], ["O", 0.3129, 0.0368, 0.9179], ["O", 0.3275, 0.8679, 0.6906], ["O", 0.8115, 0.332, 0.6881], ["O", 0.6315, 0.0348, 0.7527], ["O", 0.8673, 0.197, 0.964], ["O", 0.3293, 0.6486, 0.6395], ["O", 0.1637, 0.3517, 0.9673], ["O", 0.6459, 0.8234, 0.9641], ["O", 0.0709, 0.89, 0.8421], ["Ta", 0.6561, 0.8248, 0.8311], ["O", 0.3558, 0.8107, 0.7404], ["O", 0.834, 0.6599, 0.6396], ["O", 0.0555, 0.5556, 0.7467], ["O", 0.4846, 0.1264, 0.8007], ["O", 0.4375, 0.1134, 0.7429], ["Nb", 0.0233, 0.329, 0.937], ["O", 0.5186, 0.5176, 0.9636], ["O", 0.6631, 0.3599, 0.9631], ["Nb", 0.6606, 0.1209, 0.7887], ["O", 0.2117, 0.3881, 0.801], ["O", 0.717, 0.9797, 0.8631], ["O", 0.6145, 0.1352, 0.9027], ["O", 0.8641, 0.5603, 0.9165], ["O", 0.0158, 0.1198, 0.6996], ["O", 0.1501, 0.8013, 0.9615], ["Ta", 0.6828, 0.5135, 0.9365], ["O", 0.8086, 0.1537, 0.639], ["O", 0.9994, 0.4829, 0.8065], ["O", 0.5308, 0.664, 0.689]]}, "structure_after_r2scan": {"lattice_angstrom": [[9.228, 5.328, 0.0], [-9.228, 5.328, 0.0], [0.0, 0.0, 45.421]], "sites_fractional": [["Si", 0.9975, 0.5001, 0.6027], ["Si", 0.1687, 0.8342, 0.6022], ["Si", 0.0026, 0.0055, 0.6036], ["Si", 0.1673, 0.3349, 0.6033], ["Si", 0.3318, 0.6635, 0.6037], ["Si", 0.3318, 0.1677, 0.6027], ["Si", 0.4993, 0.5026, 0.6041], ["Si", 0.6714, 0.8314, 0.6044], ["Si", 0.5004, 0.0023, 0.6021], ["Si", 0.6685, 0.3328, 0.6036], ["Si", 0.8332, 0.6658, 0.603], ["Si", 0.8299, 0.1634, 0.603], ["C", 0.1668, 0.6663, 0.5896], ["C", 0.3341, 0.0018, 0.5886], ["C", 0.1678, 0.1694, 0.5889], ["C", 0.3329, 0.4996, 0.5891], ["C", 0.5017, 0.8333, 0.5913], ["C", 0.501, 0.3347, 0.591], ["C", 0.667, 0.6655, 0.5894], ["C", 0.8337, 0.9996, 0.5897], ["C", 0.6665, 0.167, 0.5888], ["C", 0.832, 0.4999, 0.5889], ["C", 0.0005, 0.8352, 0.5905], ["C", 0.9986, 0.3322, 0.5904], ["Si", 0.1667, 0.6664, 0.548], ["Si", 0.3335, 0.0005, 0.5475], ["Si", 0.1669, 0.1673, 0.5478], ["Si", 0.3332, 0.4996, 0.5479], ["Si", 0.5005, 0.8331, 0.5486], ["Si", 0.5003, 0.3338, 0.5485], ["Si", 0.6665, 0.6662, 0.5481], ["Si", 0.8332, 0.9997, 0.5481], ["Si", 0.6667, 0.1669, 0.5476], ["Si", 0.8326, 0.4998, 0.5477], ["Si", 0.9998, 0.8337, 0.5483], ["Si", 0.9997, 0.3329, 0.5482], ["C", 0.1667, 0.5, 0.5342], ["C", 0.3333, 0.8333, 0.5342], ["C", 0.1667, 1.0, 0.5342], ["C", 0.3333, 0.3333, 0.5342], ["C", 0.5, 0.6667, 0.5342], ["C", 0.5, 0.1667, 0.5342], ["C", 0.6667, 0.5, 0.5342], ["C", 0.8333, 0.8333, 0.5342], ["C", 0.6667, 1.0, 0.5342], ["C", 0.8333, 0.3333, 0.5342], ["C", 0.0, 0.6667, 0.5342], ["C", 0.0, 0.1667, 0.5342], ["Si", 0.1667, 0.5, 0.4925], ["Si", 0.3333, 0.8333, 0.4925], ["Si", 0.1667, 1.0, 0.4925], ["Si", 0.3333, 0.3333, 0.4925], ["Si", 0.5, 0.6667, 0.4925], ["Si", 0.5, 0.1667, 0.4925], ["Si", 0.6667, 0.5, 0.4925], ["Si", 0.8333, 0.8333, 0.4925], ["Si", 0.6667, 1.0, 0.4925], ["Si", 0.8333, 0.3333, 0.4925], ["Si", 0.0, 0.6667, 0.4925], ["Si", 0.0, 0.1667, 0.4925], ["C", 0.1667, 0.6667, 0.4786], ["C", 0.3333, 0.0, 0.4786], ["C", 0.1667, 0.1667, 0.4786], ["C", 0.3333, 0.5, 0.4786], ["C", 0.5, 0.8333, 0.4786], ["C", 0.5, 0.3333, 0.4786], ["C", 0.6667, 0.6667, 0.4786], ["C", 0.8333, 0.0, 0.4786], ["C", 0.6667, 0.1667, 0.4786], ["C", 0.8333, 0.5, 0.4786], ["C", 0.0, 0.8333, 0.4786], ["C", 0.0, 0.3333, 0.4786], ["Si", 0.1667, 0.6667, 0.437], ["Si", 0.3333, 0.0, 0.437], ["Si", 0.1667, 0.1667, 0.437], ["Si", 0.3333, 0.5, 0.437], ["Si", 0.5, 0.8333, 0.437], ["Si", 0.5, 0.3333, 0.437], ["Si", 0.6667, 0.6667, 0.437], ["Si", 0.8333, 0.0, 0.437], ["Si", 0.6667, 0.1667, 0.437], ["Si", 0.8333, 0.5, 0.437], ["Si", 0.0, 0.8333, 0.437], ["Si", 0.0, 0.3333, 0.437], ["C", 1.0, 0.5, 0.4233], ["C", 0.1667, 0.8333, 0.4233], ["C", 0.0, 0.0, 0.4233], ["C", 0.1667, 0.3333, 0.4233], ["C", 0.3333, 0.6667, 0.4233], ["C", 0.3333, 0.1667, 0.4233], ["C", 0.5, 0.5, 0.4233], ["C", 0.6667, 0.8333, 0.4233], ["C", 0.5, 1.0, 0.4233], ["C", 0.6667, 0.3333, 0.4233], ["C", 0.8333, 0.6667, 0.4233], ["C", 0.8333, 0.1667, 0.4233], ["Si", 1.0, 0.5, 0.3816], ["Si", 0.1667, 0.8333, 0.3816], ["Si", 0.0, 0.0, 0.3816], ["Si", 0.1667, 0.3333, 0.3816], ["Si", 0.3333, 0.6667, 0.3816], ["Si", 0.3333, 0.1667, 0.3816], ["Si", 0.5, 0.5, 0.3816], ["Si", 0.6667, 0.8333, 0.3816], ["Si", 0.5, 1.0, 0.3816], ["Si", 0.6667, 0.3333, 0.3816], ["Si", 0.8333, 0.6667, 0.3816], ["Si", 0.8333, 0.1667, 0.3816], ["C", 0.1667, 0.6667, 0.3677], ["C", 0.3333, 0.0, 0.3677], ["C", 0.1667, 0.1667, 0.3677], ["C", 0.3333, 0.5, 0.3677], ["C", 0.5, 0.8333, 0.3677], ["C", 0.5, 0.3333, 0.3677], ["C", 0.6667, 0.6667, 0.3677], ["C", 0.8333, 0.0, 0.3677], ["C", 0.6667, 0.1667, 0.3677], ["C", 0.8333, 0.5, 0.3677], ["C", 0.0, 0.8333, 0.3677], ["C", 0.0, 0.3333, 0.3677], ["H", 0.1667, 0.6667, 0.3442], ["H", 0.3333, 0.0, 0.3442], ["H", 0.1667, 0.1667, 0.3442], ["H", 0.3333, 0.5, 0.3442], ["H", 0.5, 0.8333, 0.3442], ["H", 0.5, 0.3333, 0.3442], ["H", 0.6667, 0.6667, 0.3442], ["H", 0.8333, 0.0, 0.3442], ["H", 0.6667, 0.1667, 0.3442], ["H", 0.8333, 0.5, 0.3442], ["H", 0.0, 0.8333, 0.3442], ["H", 0.0, 0.3333, 0.3442], ["Si", 0.998, 0.4958, 0.0008], ["Si", 0.1614, 0.8239, 0.9979], ["Si", 0.0009, 0.9994, 0.0003], ["Si", 0.1661, 0.3351, 0.0022], ["Si", 0.334, 0.6642, 0.0008], ["Si", 0.3293, 0.1666, 0.9995], ["Si", 0.5009, 0.5006, 0.0002], ["Si", 0.6643, 0.8319, 0.9999], ["Si", 0.5004, 0.0017, 0.0002], ["Si", 0.6655, 0.3358, 0.9994], ["Si", 0.8312, 0.6658, 0.0005], ["Si", 0.8384, 0.1706, 0.9998], ["C", 0.1663, 0.6637, 0.0134], ["C", 0.3294, 0.9969, 0.0119], ["C", 0.165, 0.1663, 0.0144], ["C", 0.3355, 0.4999, 0.0146], ["C", 0.4992, 0.8347, 0.0138], ["C", 0.4978, 0.3319, 0.0133], ["C", 0.6661, 0.6671, 0.0144], ["C", 0.8329, 0.9994, 0.0126], ["C", 0.6681, 0.1688, 0.0126], ["C", 0.8327, 0.4995, 0.014], ["C", 0.0002, 0.832, 0.0131], ["C", 0.9996, 0.3334, 0.0156], ["Si", 0.1666, 0.6663, 0.0552], ["Si", 0.3319, 0.9988, 0.0546], ["Si", 0.1663, 0.1664, 0.0556], ["Si", 0.334, 0.5, 0.0557], ["Si", 0.4998, 0.8335, 0.0554], ["Si", 0.4994, 0.3331, 0.0551], ["Si", 0.6665, 0.6667, 0.0555], ["Si", 0.8332, 0.9998, 0.055], ["Si", 0.6672, 0.1675, 0.0549], ["Si", 0.833, 0.4996, 0.0554], ["Si", 0.0003, 0.833, 0.0551], ["Si", 0.9996, 0.3333, 0.0561], ["C", 0.1667, 0.5, 0.0692], ["C", 0.3333, 0.8333, 0.0692], ["C", 0.1667, 1.0, 0.0692], ["C", 0.3333, 0.3333, 0.0692], ["C", 0.5, 0.6667, 0.0692], ["C", 0.5, 0.1667, 0.0692], ["C", 0.6667, 0.5, 0.0692], ["C", 0.8333, 0.8333, 0.0692], ["C", 0.6667, 1.0, 0.0692], ["C", 0.8333, 0.3333, 0.0692], ["C", 0.0, 0.6667, 0.0692], ["C", 0.0, 0.1667, 0.0692], ["Si", 0.1667, 0.5, 0.1109], ["Si", 0.3333, 0.8333, 0.1109], ["Si", 0.1667, 1.0, 0.1109], ["Si", 0.3333, 0.3333, 0.1109], ["Si", 0.5, 0.6667, 0.1109], ["Si", 0.5, 0.1667, 0.1109], ["Si", 0.6667, 0.5, 0.1109], ["Si", 0.8333, 0.8333, 0.1109], ["Si", 0.6667, 1.0, 0.1109], ["Si", 0.8333, 0.3333, 0.1109], ["Si", 0.0, 0.6667, 0.1109], ["Si", 0.0, 0.1667, 0.1109], ["C", 0.1667, 0.6667, 0.1248], ["C", 0.3333, 0.0, 0.1248], ["C", 0.1667, 0.1667, 0.1248], ["C", 0.3333, 0.5, 0.1248], ["C", 0.5, 0.8333, 0.1248], ["C", 0.5, 0.3333, 0.1248], ["C", 0.6667, 0.6667, 0.1248], ["C", 0.8333, 0.0, 0.1248], ["C", 0.6667, 0.1667, 0.1248], ["C", 0.8333, 0.5, 0.1248], ["C", 0.0, 0.8333, 0.1248], ["C", 0.0, 0.3333, 0.1248], ["Si", 0.1667, 0.6667, 0.1663], ["Si", 0.3333, 0.0, 0.1663], ["Si", 0.1667, 0.1667, 0.1663], ["Si", 0.3333, 0.5, 0.1663], ["Si", 0.5, 0.8333, 0.1663], ["Si", 0.5, 0.3333, 0.1663], ["Si", 0.6667, 0.6667, 0.1663], ["Si", 0.8333, 0.0, 0.1663], ["Si", 0.6667, 0.1667, 0.1663], ["Si", 0.8333, 0.5, 0.1663], ["Si", 0.0, 0.8333, 0.1663], ["Si", 0.0, 0.3333, 0.1663], ["C", 1.0, 0.5, 0.18], ["C", 0.1667, 0.8333, 0.18], ["C", 0.0, 0.0, 0.18], ["C", 0.1667, 0.3333, 0.18], ["C", 0.3333, 0.6667, 0.18], ["C", 0.3333, 0.1667, 0.18], ["C", 0.5, 0.5, 0.18], ["C", 0.6667, 0.8333, 0.18], ["C", 0.5, 1.0, 0.18], ["C", 0.6667, 0.3333, 0.18], ["C", 0.8333, 0.6667, 0.18], ["C", 0.8333, 0.1667, 0.18], ["Si", 1.0, 0.5, 0.2217], ["Si", 0.1667, 0.8333, 0.2217], ["Si", 0.0, 0.0, 0.2217], ["Si", 0.1667, 0.3333, 0.2217], ["Si", 0.3333, 0.6667, 0.2217], ["Si", 0.3333, 0.1667, 0.2217], ["Si", 0.5, 0.5, 0.2217], ["Si", 0.6667, 0.8333, 0.2217], ["Si", 0.5, 1.0, 0.2217], ["Si", 0.6667, 0.3333, 0.2217], ["Si", 0.8333, 0.6667, 0.2217], ["Si", 0.8333, 0.1667, 0.2217], ["C", 0.1667, 0.6667, 0.2356], ["C", 0.3333, 0.0, 0.2356], ["C", 0.1667, 0.1667, 0.2356], ["C", 0.3333, 0.5, 0.2356], ["C", 0.5, 0.8333, 0.2356], ["C", 0.5, 0.3333, 0.2356], ["C", 0.6667, 0.6667, 0.2356], ["C", 0.8333, 0.0, 0.2356], ["C", 0.6667, 0.1667, 0.2356], ["C", 0.8333, 0.5, 0.2356], ["C", 0.0, 0.8333, 0.2356], ["C", 0.0, 0.3333, 0.2356], ["H", 0.1667, 0.6667, 0.2592], ["H", 0.3333, 0.0, 0.2592], ["H", 0.1667, 0.1667, 0.2592], ["H", 0.3333, 0.5, 0.2592], ["H", 0.5, 0.8333, 0.2592], ["H", 0.5, 0.3333, 0.2592], ["H", 0.6667, 0.6667, 0.2592], ["H", 0.8333, 0.0, 0.2592], ["H", 0.6667, 0.1667, 0.2592], ["H", 0.8333, 0.5, 0.2592], ["H", 0.0, 0.8333, 0.2592], ["H", 0.0, 0.3333, 0.2592], ["O", 0.7323, 0.3032, 0.7769], ["O", 0.232, 0.5666, 0.6961], ["O", 0.6527, 0.1911, 0.8435], ["Ta", 0.3301, 0.1469, 0.7721], ["Ta", 0.6781, 0.1555, 0.6678], ["Ta", 0.8518, 0.5033, 0.6677], ["O", 0.1017, 0.8296, 0.7279], ["O", 0.333, 0.4362, 0.8538], ["O", 0.9497, 0.2726, 0.8534], ["O", 0.0978, 0.4986, 0.9165], ["O", 0.1499, 0.7572, 0.898], ["O", 0.7826, 0.5419, 0.742], ["O", 0.3691, 0.9689, 0.858], ["O", 0.4687, 0.8252, 0.915], ["O", 0.6828, 0.3278, 0.6399], ["O", 0.8304, 0.8668, 0.8172], ["Ta", 0.3503, 0.5266, 0.6691], ["Nb", 0.4436, 0.1639, 0.8418], ["O", 0.9965, 0.4854, 0.9645], ["O", 0.3468, 0.659, 0.9648], ["O", 0.3753, 0.5254, 0.9105], ["Nb", 0.468, 0.9966, 0.9237], ["O", 0.8223, 0.656, 0.9649], ["Nb", 0.8725, 0.4981, 0.7673], ["O", 0.6409, 0.0091, 0.6954], ["Nb", 0.1689, 0.6765, 0.7175], ["O", 0.3184, 0.157, 0.6392], ["O", 0.305, 0.1844, 0.8158], ["Nb", 0.7081, 0.7057, 0.672], ["O", 0.6467, 0.6558, 0.9185], ["Ta", 0.1407, 0.1692, 0.6693], ["O", 0.4405, 0.3544, 0.7762], ["O", 0.876, 0.2165, 0.9076], ["O", 0.1245, 0.2223, 0.9193], ["Ta", 0.4789, 0.9772, 0.7221], ["O", 0.1838, 0.1224, 0.7463], ["O", 0.6034, 0.6781, 0.8641], ["O", 0.8592, 0.1593, 0.7969], ["O", 0.5529, 0.3903, 0.9054], ["Ta", 0.7645, 0.1519, 0.8719], ["O", 0.4995, 0.0225, 0.6387], ["O", 0.4967, 0.1304, 0.6874], ["Nb", 0.0177, 0.3185, 0.8146], ["O", 0.5064, 0.0129, 0.9637], ["O", 0.4945, 0.5166, 0.64], ["Nb", 0.9931, 0.8483, 0.8008], ["Nb", 0.0242, 0.9479, 0.7256], ["O", 0.5857, 0.92, 0.8112], ["O", 0.9329, 0.898, 0.7619], ["Ta", 0.1564, 0.081, 0.9344], ["O", 0.1905, 0.0313, 0.687], ["O", 0.6919, 0.8218, 0.64], ["O", 0.9134, 0.6553, 0.7952], ["O", 0.0106, 0.6301, 0.6896], ["Ta", 0.3213, 0.9982, 0.6639], ["O", 0.9813, 0.5009, 0.6381], ["O", 0.1897, 0.8507, 0.638], ["O", 0.1748, 0.3373, 0.64], ["O", 0.8526, 0.8283, 0.6972], ["O", 0.015, 0.0025, 0.9639], ["O", 0.1801, 0.9482, 0.7872], ["O", 0.3126, 0.1659, 0.9637], ["O", 0.0162, 0.0323, 0.6391], ["Ta", 0.1828, 0.9323, 0.8752], ["Ta", 0.4851, 0.4961, 0.8814], ["O", 0.5279, 0.3805, 0.8439], ["O", 0.5255, 0.6236, 0.8098], ["O", 0.0547, 0.9459, 0.9039], ["Nb", 0.0511, 0.6377, 0.9299], ["O", 0.2915, 0.1416, 0.8699], ["O", 0.2976, 0.3444, 0.6863], ["O", 0.7016, 0.5323, 0.6839], ["Nb", 0.4, 0.4189, 0.8137], ["Nb", 0.4954, 0.6832, 0.9372], ["O", 0.3096, 0.0221, 0.9181], ["O", 0.3197, 0.8606, 0.6906], ["O", 0.807, 0.3259, 0.688], ["O", 0.6205, 0.0205, 0.7538], ["O", 0.8641, 0.1905, 0.9643], ["O", 0.3268, 0.6455, 0.6394], ["O", 0.1614, 0.3454, 0.9668], ["O", 0.6445, 0.8185, 0.9641], ["O", 0.0631, 0.8685, 0.8421], ["Ta", 0.6491, 0.8074, 0.831], ["O", 0.349, 0.7959, 0.7397], ["O", 0.8297, 0.6555, 0.6395], ["O", 0.0465, 0.5417, 0.7454], ["O", 0.475, 0.1079, 0.8003], ["O", 0.4243, 0.0948, 0.7426], ["Nb", 0.0184, 0.3158, 0.937], ["O", 0.5152, 0.5137, 0.9637], ["O", 0.6606, 0.3547, 0.9634], ["Nb", 0.6537, 0.1051, 0.7902], ["O", 0.2075, 0.3685, 0.8017], ["O", 0.718, 0.967, 0.8628], ["O", 0.6104, 0.1326, 0.9008], ["O", 0.8595, 0.5527, 0.9168], ["O", 0.0138, 0.1146, 0.6996], ["O", 0.1429, 0.7926, 0.9615], ["Ta", 0.6801, 0.5082, 0.9374], ["O", 0.8056, 0.1489, 0.6391], ["O", 0.9977, 0.4656, 0.8046], ["O", 0.5249, 0.6586, 0.6886]]}, "definitions": "The barrier for holes is the channel's valence edge less the insulator's, and that for electrons is the insulator's conduction edge less the channel's. By our own rule, the glass's valence edge passes over one filled level for every 20 anions, which in oxides usually puts it 0.2 to 0.7 eV under the highest, and with nitrogen can put it further. Its conduction edge passes over up to as many empty levels that are spread over fewer than ten atoms.", "run_times": ["r²SCAN and HSE06 on the channel's crystal (8 atoms): 8 s on 16 vCPUs (Intel Xeon).", "melt, quench and vibrations of the glass with PET-MAD, 6 runs (98 atoms): 1,525 to 1,622 s each on 4 vCPUs (AMD EPYC).", "r²SCAN relaxation of the glass in the DFT code, 6 runs (98 atoms): 204 to 607 s each on 16 vCPUs (AMD EPYC, Intel Xeon).", "levels of the glass in the DFT code, once with HSE06 and twice with dielectric-dependent PBE0, 6 runs (98 atoms): 235 to 574 s each on 16 vCPUs (AMD EPYC, Intel Xeon).", "melt and quench of the insulator on the channel with PET-MAD, 10 runs (271 atoms): 747 to 1,619 s each on 16 vCPUs (AMD EPYC, Intel Xeon).", "r²SCAN relaxation of the stack in the DFT code, 10 runs (367 atoms): 195 to 731 s each on 16 vCPUs (AMD EPYC, Intel Xeon)."]}